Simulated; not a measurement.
{"molecule": "SiH2BrI", "what": "The cross section and rate for the ionisation of bromoiodosilane by electrons, with its polarisability, in the gas", "formula": "H2BrISi", "about": "Each species is calculated as one molecule in vacuum, in its lowest form found. Molecules are chosen to fill series, and some have never been made.", "series": ["The ions of SiBrIX2, in the gas", "The ions of SiH2IX, in the gas", "The ions of SiH2BrX, in the gas", "The ions of SiHₙBrI, in the gas"], "method": {"structure": "The lowest form found of the neutral, a singlet, from starts that the learned potential OrbMol-v2 proposed. It was relaxed in ωB97X-D3(BJ), in PySCF.", "cross_section": "The binary-encounter-Bethe (BEB) model of Kim and Rudd (Phys. Rev. A 50, 3954), a formula with no fitted constant, on the binding and kinetic energies of Hartree–Fock orbitals from PySCF 2.15.1. Those are in def2-TZVP. The level with the largest share (92%) of the orbital that ωB97X-D3(BJ)'s ion lacks is moved to ωB97M-V's vertical ionisation energy, as is any that lies above that, and the others keep Hartree–Fock's energies, which are often too deep. The rates depend strongly on those levels, so they're rougher than the peak. It's the total over all the ions that a collision gives, but leaves out excitation followed by autoionisation. Orbitals of like energies are listed together. Atoms beyond Ne have that basis uncontracted, and SBKJC core potentials, after Huo and Kim (Chem. Phys. Lett. 319, 576). Ionisation from those cores is left out.", "on_G₀W₀'s_levels": "The same sum, on ωB97X-D3(BJ)'s orbitals in that basis, with their binding energies from PySCF's G₀W₀ (density-fitted, by analytic continuation), and with no level moved. Each estimates a band of the photoelectron spectrum, without spin–orbit coupling, though beyond about 20 eV a real band often breaks up into satellites. Levels that DFT puts deeper than 40 eV only keep DFT's energies, and are marked so. A level's make-up is Löwdin's, in the free atoms' orbitals.", "dipole_and_polarisability": "ωB97M-V without its VV10 term, in PySCF, with all electrons in x2c-TZVPPall and diffuse functions. The polarisability is the electronic part alone, from the dipole in small static fields."}, "checks_against_measurements": ["On 13 measured peak cross sections of main-group molecules (etchants, CO2 and halides of Si, Ga, Ge and Sn), BEB on Hartree–Fock's levels is off by a mean of 1.54 Å² (20.6%), and it misses the limits that were set beforehand (20% in values, 50% in their differences, and 85% of those with the right sign). Its mean signed error is -9.8%, and its largest is 3.71 Å². Its differences between related molecules are 38% off, and 10 of the 11 that are clearly not zero have the right sign. On those 13, BEB on G₀W₀'s levels is off by 22.7%, and misses the limits too. On 7 more (alcohols, oxides of nitrogen and C2H2), which are too few to judge, the two are off by 12.5% and 20.6%, or 16.1% and 19.5% with a rough value for SiMe4.", "The rates, and the cross sections away from the peak, aren't checked.", "On 240 measured photoelectron bands up to 20 eV, of 50 small closed-shell molecules with no metal (matched in order), G₀W₀ is off by a mean of 0.24 eV (1.6%) and at most 1.0 eV, which passes the limit of 3% that was set beforehand. On 58 measured first bands of closed shells, many with heavy atoms, G₀W₀ is off by a mean of 0.15 eV (1.3%) and at most 0.5 eV, which passes the limit of 3% that was set beforehand. Radicals' aren't checked.", "On 16 measured polarisabilities (of hydrides, halides, three metallocenes and OsO4), ωB97M-V is off by a mean of 0.31 Å³ (3.6%), which passes the limit of 6% that was set beforehand, as do its trends. It had no case like this one, so this counts as unchecked."], "vertical_ionisation_energy_eV": {"ωB97M-V": 9.87, "PBE0-D3(BJ)": 9.76, "r²SCAN-D4": 9.66, "B2GP-PLYP-D3(BJ)": 9.86, "CCSD(T)": 9.92}, "Hartree–Fock_orbitals_[binding_eV,kinetic_eV,electrons]": [[10.5, 13.8, 4, "moved to the ionisation energy"], [11.6, 17.7, 4], [13.1, 14.8, 2], [14.0, 16.4, 2], [14.8, 13.9, 2], [19.4, 11.1, 2], [25.0, 9.8, 2], [28.7, 12.4, 2]], "BEB_cross_section_Å²": {"10 eV": 0.0526, "12 eV": 0.99, "15 eV": 3.12, "20 eV": 6.54, "30 eV": 10.5, "50 eV": 12.9, "70 eV": 12.8, "100 eV": 11.8, "200 eV": 8.64, "500 eV": 4.75, "1000 eV": 2.8}, "its_peak": {"eV": 58, "Å²": 13.0}, "BEB_rate_coefficient_for_Maxwellian_electrons_m³_per_s": {"kT = 2 eV": {"value": 5.2e-16, "with_the_methods'_highest_and_lowest_ionisation_energies": [5e-16, 5.7e-16]}, "kT = 3 eV": {"value": 4e-15, "with_the_methods'_highest_and_lowest_ionisation_energies": [3.9e-15, 4.3e-15]}, "kT = 5 eV": {"value": 2.4e-14, "with_the_methods'_highest_and_lowest_ionisation_energies": [2.3e-14, 2.5e-14]}, "kT = 10 eV": {"value": 1.1e-13, "with_the_methods'_highest_and_lowest_ionisation_energies": [1.1e-13, 1.1e-13]}}, "on_G₀W₀'s_levels": {"G₀W₀_levels_[binding_eV,kinetic_eV,electrons,make-up]": [[10.2, 14.3, 4, "86% I 5p"], [11.1, 17.8, 4, "76% Br 4p"], [12.6, 14.8, 2, "42% I 5p, 30% Br 4p"], [13.4, 16.2, 2, "51% Br 4p, 23% Si 3p"], [13.9, 13.7, 2, "43% H 1s, 41% Si 3p"], [18.0, 11.2, 2, "37% Si 3s, 28% H 1s"], [21.6, 10.0, 2, "78% I 5s"], [24.7, 12.5, 2, "81% Br 4s"]], "BEB_cross_section_Å²": {"12 eV": 0.913, "15 eV": 3.26, "20 eV": 6.85, "30 eV": 11.1, "50 eV": 13.6, "70 eV": 13.5, "100 eV": 12.4, "200 eV": 9.04, "500 eV": 4.96, "1000 eV": 2.92}, "its_peak": {"eV": 57, "Å²": 13.7}, "BEB_rate_coefficient_for_Maxwellian_electrons_m³_per_s": {"kT = 2 eV": 4.9e-16, "kT = 3 eV": 4e-15, "kT = 5 eV": 2.4e-14, "kT = 10 eV": 1.1e-13}, "agreement": "Its first level, at 10.19 eV, is within 1% of ωB97M-V's vertical ionisation energy without its spin–orbit shift. Its peak is 5% above that on Hartree–Fock's levels, and its rate at kT = 3 eV is within 1% of theirs."}, "in_ωB97M-V": {"dipole_moment_D": 0.96, "mean_polarisability_Å³": 12.3}, "atoms_in_ωB97X-D3(BJ)_Å": "Si 0.000 0.000 0.000; H 0.382 -1.419 0.090; H 0.069 0.506 -1.381; Br 1.394 1.174 1.237; I -2.255 0.250 0.806", "run_times": ["ωB97X-D3(BJ) relaxations of a neutral species, with its vibrations, and its single points in four functionals and with spin–orbit coupling, and its ions at that structure, its Hartree–Fock orbitals and its dipole in small fields, in PySCF (5 atoms): 248 s on 4 vCPUs (AMD EPYC).", "ωB97X-D3(BJ) single points of a neutral and its cation, with the neutral's Hartree–Fock orbitals and G0W0 levels, in PySCF (5 atoms): 49 s on 4 vCPUs (Intel Xeon)."]}